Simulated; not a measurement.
{"formula": "Tl2CdVF6", "space_group": "Fm-3m", "property": "band gap", "method": {"name": "HSE06, without phonons or spin–orbit coupling", "program": "dft", "known_error": "In our tests on 44 magnetic insulators of 3d metals, HSE06 missed the measured gap, mostly an edge of absorption, by 0.7 eV on average, and was usually too wide."}, "notes": ["Spin–orbit coupling, which is left out, may narrow this gap.", "In our tests on 202 insulators with thallium, it took 0.15 eV off the gap in the median, and up to 1.0.", "HSE06 can hold up moments and open a false gap in a compound that is really a metal, as many with one d electron or a mixed valence are.", "HSE06 with spin–orbit coupling isn't set up here for magnets.", "The remaining notes are on the crystal's structure and ground state.", "The ground state's two gaps alone don't show whether spin–orbit coupling has inverted the bands.", "r²SCAN+U can choose the wrong magnetic order, or give one to a crystal that really has none."], "caution": "The crystal's structure or ground state is in some doubt; see the notes after the results.", "structure": {"cell": {"a": 8.594}, "sites": [["Tl", "8c", 0.25, 0.25, 0.25], ["Cd", "4a", 0, 0, 0], ["V", "4b", 0.5, 0.5, 0.5], ["F", "24e", 0.2576, 0, 0]], "relaxed_in": "r²SCAN+U (U = 1 eV on V)", "starting_structure": "a calculated one from the Alexandria database"}, "values": {"band_gap_eV": 1.53, "gap_type": "direct", "valence_top_at": "X", "conduction_bottom_at": "X", "least_direct_gap_eV": 1.53, "band_gap_with_spin_orbit_eV": null, "sizes_of_the_largest_moments_within_atomic_spheres_μB": {"V": 2.28}}, "ground_state": {"method": "r²SCAN+U", "program": "dft", "energy_above_hull_meV_per_atom": 30, "band_gap_eV": 0.65, "band_gap_with_spin_orbit_eV": 0.5, "magnetic_order": "ferromagnetic", "kind_of_order_is_decided_in_this_method": false}, "notes_on_the_results": {"notes": ["Both edges belong to the majority spin.", "The remaining notes are on the crystal's structure and ground state.", "The magnetic order is undecided, since the lowest states are too close to rank with confidence.", "The gap depends on the order: in r²SCAN+U and on the same k-points, another state, with opposed spins and no net moment, has a gap that is 0.07 eV wider."]}, "run_times": {"this_property": ["HSE06 single point (10 atoms, 4×4×4 k-mesh, spin-polarised): 22 s on 16 vCPUs (Intel Xeon)."]}}